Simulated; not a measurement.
{"formula": "KTiI3", "space_group": "P1", "property": "magnetic ground state among collinear orders", "method": {"name": "r²SCAN+U+rVV10 (U = 1.4 eV on Ti)", "program": "dft", "known_error": "On oxides and halides with a U in our tests, it told rightly whether a magnet has a net moment or is an antiferromagnet in 158 of 184, missed measured ordered moments by 0.3 μB on average, and gave an order to 10 of 11 that really have none. Its competing phases and elements may have used any of our builds. Put on one zero, their energies agreed within 0.13 meV per atom in nine of ten, but about one magnetic run in fifty ended in another state."}, "notes": ["The moments are spins alone, and a site's is that within a sphere whose radius is about 0.4 of its atom's shortest bond.", "A label such as Ti3 counts that element's sites, in the structure's order.", "The values with spin–orbit coupling rest on a further run, with no atom moved and the spins started along c. All the others leave it out.", "In our tests on five chlorides and bromides, the gap in r²SCAN with a U was up to 1.5 eV too narrow.", "With a U, an order of the d orbitals can distort a crystal far more than it really does."], "caution": "Some of these results are doubtful; see the notes after them.", "structure": {"cell": {"a": 7.064, "b": 13.672, "c": 13.722, "alpha": 60.25, "beta": 89.96, "gamma": 89.97}, "sites": [["K", "1a", 0, 0, 0], ["K", "1a", 0.0004, 0.3037, 0.3242], ["K", "1a", 0.0003, 0.6772, 0.6267], ["K", "1a", 0.4989, 0.9858, 0.6346], ["K", "1a", 0.5, 0.684, 0.3081], ["K", "1a", 0.501, 0.3086, 0.0072], ["Ti", "1a", 0.0822, 0.3268, 0.6508], ["Ti", "1a", 0.0937, 0.6591, 0.9834], ["Ti", "1a", 0.3128, 0.9935, 0.3166], ["Ti", "1a", 0.5852, 0.6593, 0.9826], ["Ti", "1a", 0.5922, 0.3272, 0.65], ["Ti", "1a", 0.8126, 0.9933, 0.3172], ["I", "1a", 0.0637, 0.1633, 0.1446], ["I", "1a", 0.0636, 0.8186, 0.3225], ["I", "1a", 0.0636, 0.9979, 0.4863], ["I", "1a", 0.3361, 0.5189, 0.5811], ["I", "1a", 0.3367, 0.2007, 0.8408], ["I", "1a", 0.3367, 0.2596, 0.5257], ["I", "1a", 0.3373, 0.5926, 0.8526], ["I", "1a", 0.3393, 0.8562, 0.9171], ["I", "1a", 0.3401, 0.5278, 0.1788], ["I", "1a", 0.5635, 0.8234, 0.489], ["I", "1a", 0.5636, 0.1682, 0.3112], ["I", "1a", 0.5641, 0.9889, 0.1473], ["I", "1a", 0.8362, 0.1294, 0.7183], ["I", "1a", 0.8359, 0.394, 0.7809], ["I", "1a", 0.8374, 0.4592, 0.4545], ["I", "1a", 0.8374, 0.4675, 0.0509], ["I", "1a", 0.8376, 0.7855, 0.7925], ["I", "1a", 0.8393, 0.7261, 0.1085]], "relaxed_in": "r²SCAN+U+rVV10 (U = 1.4 eV on Ti)", "starting_structure": "a calculated one from the Materials Project"}, "values": {"magnetic_order": "ferrimagnetic", "kind_of_order_is_decided_in_this_method": true, "net_moment_μB_per_formula_unit": 0.67, "magnetisation_T": 0.041, "site_moments_μB": {"Ti3": 1.68, "Ti6": -1.68, "Ti2": 1.73, "Ti5": -1.68, "Ti4": 1.67, "Ti1": 1.67}, "with_spin_orbit": {"sizes_of_spin_moments_μB": {"Ti": 1.68}, "net_spin_moment_μB_per_formula_unit": 0.67}, "without_it_on_the_same_k_points": {"sizes_of_spin_moments_μB": {"Ti": 1.68}, "net_spin_moment_μB_per_formula_unit": 0.67}, "list_of_orders": [{"order": "the ground state's order (spins opposed in all of the Ti1–Ti5 pairs at 3.49 Å, none of the Ti2–Ti4 pairs at 3.49 Å, all of the Ti3–Ti6 pairs at 3.55 Å, none of the Ti1–Ti2 pairs at 7.87 Å and none of the Ti2–Ti3 pairs at 8.05 Å)", "energy_meV_per_magnetic_atom": -22}, {"order": "spins opposed in all of the Ti1–Ti5 pairs at 3.49 Å, none of the Ti2–Ti4 pairs at 3.49 Å, all of the Ti3–Ti6 pairs at 3.55 Å, all of the Ti1–Ti2 pairs at 7.87 Å and all of the Ti2–Ti3 pairs at 8.05 Å", "energy_meV_per_magnetic_atom": -22}, {"order": "spins opposed in all of the Ti1–Ti5 pairs at 3.49 Å, none of the Ti2–Ti4 pairs at 3.49 Å, all of the Ti3–Ti6 pairs at 3.55 Å, none of the Ti1–Ti2 pairs at 7.87 Å and all of the Ti2–Ti3 pairs at 8.05 Å", "energy_meV_per_magnetic_atom": -22}, {"order": "parallel spins", "energy_meV_per_magnetic_atom": 0}]}, "ground_state": {"method": "r²SCAN+U+rVV10", "program": "dft", "energy_above_hull_meV_per_atom": 26}, "notes_on_the_results": {"notes": ["By their coarse meshes of k-points, the list's energies can be several meV off.", "The crystal's structure is within 0.1 Å of space group P2_1.", "The crystal's relaxation began in space group P6_3 with 30 atoms in the primitive cell, and didn't keep that symmetry.", "Spins are opposed in all of the Ti1–Ti5 pairs at 3.46 Å and in none of the Ti2–Ti4 pairs at 3.47 Å.", "This is the lowest state found from 43 collinear starts. The list's distances and energies, per Ti, are from rougher runs with fewer k-points, on the structure relaxed from parallel spins. With the two compared states relaxed and with the full k-points, this state lies 23 meV per Ti below parallel spins. The list leaves out further states, from −11.5 up.", "The electrons with a U may settle in several states, and this is the lowest that a search found in this cell. The orbitals with a U have less symmetry than the starting structure, and the atoms were free to follow. A run that starts from free atoms' orbitals, with high parallel spins, ends instead in a metal. That lies 37 meV per atom above the lowest state that a search of the orbitals finds, with both on a starting guess that a learned potential had relaxed and DFT hadn't."]}}